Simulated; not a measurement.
{"material": "amorphous SiO₂/largely crystalline HfO₂ with an oxide layer of 50% Po and 50% Y, at 3.6×10¹⁴ cations/cm²", "family": "thinner and thicker dipole layers between amorphous silica and largely crystalline hafnia", "design": {"dopant": "Y", "codopant": "Po", "share": 50, "cations": 4}, "added_cations_1e14_per_cm2": {"Po": 1.81, "Y": 1.81}, "method": "Learned potentials made this structure. NEP89 quenched the two films, and PET-MAD relaxed them, and then, with every mass set to 25 u, melted the middle of the stack at 5000 K, held it at 3200 K for 4.5 ps, cooled it to 1400 K in 9 ps and then to 100 K, and relaxed it. r²SCAN at 500 eV (PAW, Γ point, dipole correction) then relaxed it for up to 12 steps, towards 0.12 eV/Å. Atoms tagged 0 stayed where the potentials put them, and those tagged 2 moved as one body. The undoped stacks' and crystalline oxides' values were calculated beforehand in the DFT code, with the same PAW files. A threshold shift is the vacuum step of a blank, which is the same stack with a layer of HfO₂, less this stack's. The blank's layer has as many cations as this one. What HSE06 adds to the blank is taken from a blank with eight. No cell was tested for whether bonds still join the silica to the hafnia.", "check_against_measurements": "At this dose the method failed its check. With La, Al and Y, mean shifts from the blank were 0.165 V off, where predicting no shift gives 0.166, though the three came out in the measured order. From the stack with no layer, which wasn't the check's zero, they were 0.05 V off. The measured values were interpolated or scaled from other doses, and the other elements and quantities are unchecked at this one. No measured shift was compared for Po. Measured with Y alone, in other stacks: −0.14 V for 0.1 nm of its oxide, and −0.22 V for 0.7 nm (Zheng et al., IEEE Transactions on Electron Devices, 2022).", "limits": "There is no silicon channel, gate metal or fixed charge, and the layer was put at the interface by hand. The potentials have no explicit long-range electrostatics. PET-MAD's energies favour large dipoles more than r²SCAN's do, so it probably exaggerates differences between layers. The slab's free faces can set its gap. The melt's height is fixed by an assumed volume for each oxide, which the added thickness mostly repeats.", "note": "This is one small glass. Its step scatters from glass to glass by 0.6 to 1.2 V, depending on the layer, so only the mean of many is a prediction. A state's shares are as the DFT code divides it among the atoms, and another division would give other shares.", "zero_of_the_shifts": "The blank only adds HfO₂ to HfO₂, which should shift nothing, yet its vacuum step lies 0.21 ± 0.05 V from that of the stack with no layer, for an unknown cause. So the zero of these shifts is unsure by about that much, and those from the blank were mostly more negative than the measured ones.", "threshold_shift_of_all_cells_V": {"mean": -0.517, "standard_error": 0.073, "cells": 127, "mean_from_the_stack_with_no_layer": -0.297}, "r2SCAN": {"vacuum_step_hafnia_less_silica_eV": -1.517, "slab_gap_eV": 3.273, "highest_filled_state_shares": {"O": 0.93, "Si": 0.03, "Hf": 0.01, "Po": 0.01, "Y": 0.03}, "lowest_empty_state_shares": {"O": 0.47, "Si": 0.01, "Hf": 0.05, "Po": 0.46, "Y": 0.01}, "threshold_shift_V": -0.155, "largest_force_left_eV_per_angstrom": 0.442, "dopants": {"Po": {"effective_coordination_number": 3.69, "oxygen_bond_angstrom": 2.094, "share_of_its_oxygens_on_Si": 0.67, "share_of_its_oxygens_on_Hf": 0.56}, "Y": {"effective_coordination_number": 5.21, "oxygen_bond_angstrom": 2.251, "share_of_its_oxygens_on_Si": 0.55, "share_of_its_oxygens_on_Hf": 0.64}}, "Si_O_Si_bridges": 43, "oxygens_on_one_Si": 10, "O_O_bonds": 0}, "structure_from_the_learned_potentials": {"cell_angstrom": [10.5, 10.5, 28.0], "elements": "O Si O O O O O O O O O O O Si Si Si O O Si Si O O O O Si Si O Si Si O Si O Si O O O O Si O Si Si O O O Si O O O O O Si O O O O O O O Si O Si O Si O O Si Si Si Si O O O Hf O O Hf Hf O O O O O O O O O O O O Hf O O O Hf O Hf O O O O O O Hf O Hf O O Hf Hf Hf O O Hf O O O Hf Hf O O O O Hf O Hf Hf O Hf O Hf O Hf O O Hf Hf O O O Hf O O O Hf O O Po O Po Y O O O Y O", "tags": "01100111000100001100110111110001100100111000001010010110000111100011001111121122222111212221111211212221112211212222112211212122112221122211121211111111111", "positions_angstrom": [[9.02, 7.674, 6.194], [8.62, 8.852, 12.344], [3.666, 8.021, 10.371], [6.569, 7.898, 8.804], [5.704, 0.952, 7.846], [3.807, 7.954, 15.019], [7.575, 8.813, 13.57], [2.742, 1.796, 9.616], [7.184, 9.766, 6.256], [5.627, 4.313, 5.628], [6.888, 3.154, 7.513], [10.147, 3.023, 12.571], [9.786, 10.264, 6.154], [10.114, 6.482, 6.532], [3.222, 9.884, 6.474], [6.782, 3.162, 5.884], [10.042, 8.159, 12.725], [1.844, 7.116, 13.423], [4.653, 4.762, 6.894], [9.652, 3.538, 6.169], [5.768, 6.148, 10.535], [1.18, 7.164, 10.852], [3.261, 10.345, 8.026], [5.31, 2.469, 9.919], [4.629, 5.675, 11.553], [2.549, 6.87, 10.038], [1.931, 9.934, 10.382], [0.609, 7.029, 12.357], [9.175, 4.836, 8.791], [6.327, 1.685, 5.394], [5.993, 0.391, 6.322], [7.091, 10.362, 10.037], [3.351, 9.435, 11.043], [0.166, 2.249, 6.027], [3.303, 5.57, 6.469], [0.01, 5.542, 12.559], [5.41, 5.811, 7.86], [2.508, 6.942, 6.886], [4.406, 0.084, 10.693], [4.027, 1.704, 10.62], [7.666, 8.919, 9.502], [2.224, 7.022, 8.479], [3.272, 8.268, 6.394], [9.987, 6.098, 8.124], [8.67, 9.215, 6.685], [1.891, 0.118, 5.853], [8.216, 8.188, 10.866], [4.352, 3.371, 7.73], [7.698, 2.29, 11.206], [10.084, 5.055, 5.722], [0.534, 0.724, 6.556], [9.768, 4.424, 10.257], [1.067, 7.062, 6.175], [8.369, 1.829, 14.224], [5.122, 4.338, 12.283], [8.748, 9.251, 8.306], [8.274, 3.358, 5.313], [9.363, 3.619, 7.752], [5.638, 2.512, 8.319], [3.575, 2.114, 12.078], [7.462, 0.668, 11.406], [4.356, 6.78, 12.724], [9.594, 4.373, 11.869], [4.597, 10.316, 5.754], [0.81, 0.624, 8.186], [6.348, 6.304, 9.059], [9.964, 2.061, 13.9], [3.345, 7.756, 13.517], [2.168, 0.381, 9.076], [7.698, 5.417, 9.054], [8.071, 4.675, 12.387], [3.252, 5.526, 10.64], [0.251, 7.557, 17.35], [0.276, 8.816, 19.011], [7.334, 8.811, 19.006], [2.062, 0.762, 22.255], [2.17, 10.255, 18.435], [7.275, 6.079, 18.858], [3.811, 7.161, 22.686], [3.811, 9.968, 22.627], [7.31, 9.97, 22.635], [7.313, 1.912, 22.685], [3.812, 4.719, 22.632], [5.785, 8.904, 16.881], [7.239, 3.618, 19.045], [1.47, 6.211, 16.33], [9.052, 4.765, 20.679], [2.06, 8.705, 17.13], [9.061, 7.487, 20.871], [9.061, 0.765, 22.257], [5.56, 10.013, 20.673], [9.092, 1.109, 17.026], [3.606, 6.176, 18.28], [5.705, 10.217, 18.5], [9.026, 6.36, 17.005], [2.062, 6.013, 22.259], [0.353, 6.132, 18.791], [6.13, 0.954, 16.702], [9.051, 10.014, 20.673], [7.379, 0.882, 18.925], [7.31, 4.721, 22.64], [5.561, 4.765, 20.678], [5.563, 0.764, 22.259], [1.795, 3.784, 16.958], [5.446, 4.896, 18.458], [5.662, 6.376, 16.952], [3.812, 1.909, 22.685], [0.312, 3.35, 21.159], [0.281, 2.278, 17.343], [2.058, 4.949, 18.6], [2.059, 4.761, 20.677], [9.021, 3.596, 17.18], [3.814, 8.599, 21.156], [2.062, 2.234, 20.867], [5.562, 7.486, 20.873], [2.059, 10.01, 20.672], [4.019, 7.752, 17.031], [9.05, 5.0, 18.58], [0.31, 9.969, 22.625], [0.313, 7.161, 22.685], [4.015, 0.844, 18.323], [0.404, 0.807, 18.77], [0.312, 8.598, 21.155], [0.122, 3.004, 15.181], [7.312, 3.355, 21.162], [9.141, 10.203, 18.546], [7.313, 7.163, 22.687], [3.812, 3.35, 21.159], [0.324, 3.543, 19.022], [7.427, 2.327, 17.49], [0.314, 1.91, 22.684], [9.06, 6.015, 22.262], [5.564, 2.237, 20.873], [3.977, 8.872, 18.885], [7.358, 7.482, 17.437], [5.563, 6.014, 22.263], [9.062, 2.238, 20.871], [0.311, 4.719, 22.63], [8.812, 10.444, 11.96], [4.105, 1.896, 16.524], [3.758, 3.749, 19.047], [2.062, 7.484, 20.869], [3.235, 9.242, 12.695], [7.311, 8.604, 21.159], [9.072, 8.829, 17.033], [3.137, 2.973, 14.937], [6.766, 3.156, 12.854], [0.544, 0.893, 13.81], [1.649, 4.491, 15.035], [6.559, 10.424, 14.635], [2.046, 1.16, 16.86], [4.385, 0.653, 14.982], [6.326, 0.733, 12.598], [2.692, 1.072, 13.677], [5.561, 3.409, 17.029]]}, "structure_after_r2SCAN": {"cell_angstrom": [10.5, 10.5, 28.0], "elements": "O Si O O O O O O O O O O O Si Si Si O O Si Si O O O O Si Si O Si Si O Si O Si O O O O Si O Si Si O O O Si O O O O O Si O O O O O O O Si O Si O Si O O Si Si Si Si O O O Hf O O Hf Hf O O O O O O O O O O O O Hf O O O Hf O Hf O O O O O O Hf O Hf O O Hf Hf Hf O O Hf O O O Hf Hf O O O O Hf O Hf Hf O Hf O Hf O Hf O O Hf Hf O O O Hf O O O Hf O O Po O Po Y O O O Y O", "tags": "01100111000100001100110111110001100100111000001010010110000111100011001111121122222111212221111211212221112211212222112211212122112221122211121211111111111", "positions_angstrom": [[9.02, 7.674, 6.194], [8.753, 8.665, 12.232], [3.833, 7.978, 10.245], [6.569, 7.898, 8.804], [5.704, 0.952, 7.846], [4.518, 8.037, 14.6], [7.641, 8.415, 13.351], [2.754, 1.78, 9.632], [7.184, 9.766, 6.256], [5.627, 4.313, 5.628], [6.888, 3.154, 7.513], [10.364, 2.882, 12.289], [9.786, 10.264, 6.154], [10.114, 6.482, 6.532], [3.222, 9.884, 6.474], [6.782, 3.162, 5.884], [10.17, 8.018, 12.682], [1.95, 7.2, 13.644], [4.653, 4.762, 6.894], [9.652, 3.538, 6.169], [5.854, 6.17, 10.573], [1.498, 7.096, 11.001], [3.261, 10.345, 8.026], [5.32, 2.459, 9.922], [4.725, 5.465, 11.438], [2.719, 6.804, 9.984], [1.994, 9.857, 10.328], [0.81, 6.945, 12.445], [9.175, 4.836, 8.791], [6.327, 1.685, 5.394], [5.993, 0.391, 6.322], [7.123, 10.263, 10.096], [3.441, 9.381, 10.918], [0.166, 2.249, 6.027], [3.303, 5.57, 6.469], [0.3, 5.411, 12.576], [5.41, 5.811, 7.86], [2.508, 6.942, 6.886], [4.467, 0.078, 10.665], [4.04, 1.686, 10.638], [7.706, 8.863, 9.486], [2.224, 7.022, 8.479], [3.272, 8.268, 6.394], [9.987, 6.098, 8.124], [8.67, 9.215, 6.685], [1.891, 0.118, 5.853], [8.397, 8.068, 10.733], [4.352, 3.371, 7.73], [7.827, 2.188, 11.205], [10.084, 5.055, 5.722], [0.534, 0.724, 6.556], [9.849, 4.485, 10.226], [1.067, 7.062, 6.175], [8.793, 2.219, 14.314], [5.322, 4.17, 12.144], [8.748, 9.251, 8.306], [8.274, 3.358, 5.313], [9.363, 3.619, 7.752], [5.638, 2.512, 8.319], [3.534, 2.036, 12.099], [7.579, 0.571, 11.43], [4.173, 6.44, 12.633], [9.798, 4.321, 11.832], [4.597, 10.316, 5.754], [0.81, 0.624, 8.186], [6.348, 6.304, 9.059], [10.314, 2.002, 13.67], [3.515, 7.695, 13.393], [2.168, 0.381, 9.076], [7.698, 5.417, 9.054], [8.304, 4.588, 12.43], [3.426, 5.387, 10.403], [1.045, 7.448, 16.765], [1.042, 8.625, 18.407], [8.093, 8.613, 18.376], [2.846, 0.543, 21.636], [2.878, 10.114, 17.901], [8.088, 5.898, 18.208], [4.594, 6.942, 22.067], [4.594, 9.749, 22.008], [8.093, 9.751, 22.016], [8.096, 1.692, 22.066], [4.595, 4.499, 22.013], [6.443, 8.666, 16.385], [8.059, 3.388, 18.349], [2.903, 6.11, 16.076], [9.835, 4.546, 20.06], [2.762, 8.644, 16.529], [9.844, 7.267, 20.252], [9.844, 0.545, 21.638], [6.343, 9.794, 20.054], [9.91, 0.917, 16.426], [4.57, 5.98, 18.094], [6.439, 10.038, 17.928], [9.854, 6.182, 16.365], [2.845, 5.794, 21.64], [1.166, 5.967, 18.132], [6.675, 0.756, 16.109], [9.834, 9.794, 20.054], [8.115, 0.695, 18.175], [8.093, 4.502, 22.021], [6.344, 4.546, 20.059], [6.346, 0.544, 21.639], [2.377, 3.716, 16.466], [6.307, 4.682, 17.854], [6.377, 6.168, 16.366], [4.595, 1.69, 22.066], [1.096, 3.13, 20.54], [1.002, 2.134, 16.856], [2.913, 4.842, 18.038], [2.842, 4.541, 20.057], [9.846, 3.446, 16.529], [4.597, 8.379, 20.537], [2.846, 2.015, 20.248], [6.345, 7.267, 20.254], [2.842, 9.79, 20.053], [4.649, 7.429, 16.649], [9.858, 4.807, 17.954], [1.093, 9.749, 22.005], [1.096, 6.942, 22.066], [4.711, 0.65, 17.885], [1.113, 0.638, 18.272], [1.096, 8.379, 20.536], [1.104, 2.739, 14.588], [8.095, 3.135, 20.543], [9.859, 10.032, 17.937], [8.096, 6.943, 22.068], [4.596, 3.13, 20.54], [1.069, 3.402, 18.479], [8.22, 2.131, 16.634], [1.097, 1.69, 22.065], [9.844, 5.796, 21.643], [6.347, 2.017, 20.254], [4.656, 8.663, 18.328], [8.131, 7.283, 16.788], [6.346, 5.795, 21.644], [9.845, 2.018, 20.252], [1.094, 4.5, 22.011], [8.9, 10.284, 11.966], [4.825, 1.858, 16.215], [4.552, 3.434, 18.28], [2.845, 7.264, 20.25], [3.358, 9.117, 12.55], [8.094, 8.384, 20.54], [9.854, 8.64, 16.453], [4.022, 3.118, 14.638], [6.995, 3.073, 12.874], [0.547, 0.585, 13.561], [2.542, 4.415, 14.599], [6.237, 9.733, 14.36], [2.713, 1.104, 16.362], [4.568, 0.55, 14.732], [6.509, 0.675, 12.654], [2.687, 1.051, 13.786], [6.418, 3.284, 16.329]]}, "run_times": ["melt and quench of 2 cells with the learned potential PET-MAD, 64 runs (155 atoms): 2,011 to 4,575 s each on 4 vCPUs (AMD EPYC, Intel Xeon).", "r²SCAN relaxation, 128 runs (155 atoms): 317 to 1,698 s each on 16 vCPUs (AMD EPYC, Intel Xeon).", "HSE06 single point, 4 runs (155 atoms): 602 to 861 s each on 16 vCPUs (AMD EPYC)."]}